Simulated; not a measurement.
{"formula": "SnTe", "space_group": "Pnma", "property": "pair of antisites", "of": {"defect": "Sn and Te on each other's sites", "charge": 0}, "method": {"name": "r²SCAN+rVV10 supercell, relaxed in a fixed cell", "program": "dft", "known_error": "It wasn't checked against measurement; in seven tests a larger cell changed it by up to 0.34 eV, and may change it by more where the two atoms aren't neighbours or leave their sites."}, "notes": ["Two nearby atoms of unlike elements, from among Sn and Te, were exchanged in a supercell of 64 atoms that repeats every 13.0 Å, and all atoms were relaxed in the fixed cell.", "Only the neutral defect was calculated, though in a crystal with a gap a charged one may cost less.", "The values leave out spin–orbit coupling."], "caution": "The crystal's structure or ground state is in some doubt; see the notes after the results.", "structure": {"cell": {"a": 12.256, "b": 4.429, "c": 4.748}, "sites": [["Sn", "4c", 0.12, 0.25, 0.0922], ["Te", "4c", 0.358, 0.25, 0.0112]], "relaxed_in": "r²SCAN+rVV10", "starting_structure": "a calculated one from the Open Quantum Materials Database"}, "values": {"energy_to_exchange_two_nearby_atoms_eV": 2.02}, "ground_state": {"method": "r²SCAN+rVV10", "program": "dft", "energy_above_hull_meV_per_atom": 13, "magnetic_order": "none"}, "notes_on_the_results": {"notes": ["The cheapest pair is Sn–Te (2.94 Å), whose exchange takes 2.02 eV.", "The mean distance to the atoms that were nearest to each site goes from 2.97 to 2.97 Å with Te on Sn's site (1 Sn and 2 Te, which end at 2.77 to 3.07 Å) and from 2.97 to 2.93 Å with Sn on Te's site (1 Te and 2 Sn, which end at 2.77 to 3.01 Å). One Te atom moves by 0.6 Å.", "The crystal's gap in r²SCAN+rVV10 is 0.28 eV, and the swap leaves no level deep in it, and no free electrons or holes.", "A learned potential (PET-OMat) gave DFT its first guesses, and found no other low minimum by pushing the atoms around this pair, leaving aside any in which it goes back. Also relaxed: Sn–Te (2.99 Å), 0.14 eV higher.", "The remaining notes are on the crystal's structure and ground state.", "The crystal lies 13 meV per atom above another structure of this formula, a measured one (COD 4031692) in space group Fm-3m.", "In r²SCAN+rVV10, a gap as narrow as this crystal's is often half the real one, or less."]}, "run_times": {"this_property": ["The learned potential PET-OMat, relaxations of a supercell with an antisite pair (64 atoms, 2 defect positions): 44 s on 16 vCPUs (AMD EPYC).", "r²SCAN+rVV10 relaxation in a fixed cell, 3 runs (64 atoms, 9 k-points): from 77 s (4 steps) to 3.7 min (10 steps) on 16 vCPUs (AMD EPYC), summing to 7.1 min.", "r²SCAN+rVV10 single point, 6 runs (64 atoms): from 91 s to 2.5 min (both of those: 9 k-points, spin-polarised) on 16 vCPUs (AMD EPYC), summing to 12 min.", "r²SCAN+rVV10 single point, 2 runs (8 atoms): 10 s (72 k-points) and 16 s (216 k-points) on 4 vCPUs (AMD EPYC).", "Together these used 5.2 vCPU-hours.", "Its runs, timed or not, include those on the perfect crystal."]}}